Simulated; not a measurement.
{"formula": "NpPu4O10", "space_group": "I4/m", "property": "magnetic ground state among collinear orders", "method": {"name": "r²SCAN+U (U = 1 eV on Np and 1 eV on Pu)", "program": "dft", "known_error": "Our tests don't give its error for the magnetic order of a compound of Np or Pu, and it can choose the wrong order, or give one to a crystal that really has none."}, "notes": ["The moments are spins alone, and a site's is that within a sphere whose radius is about 0.4 of its atom's shortest bond.", "A label such as O1 counts that element's sites, in the structure's order.", "The values with spin–orbit coupling rest on a further run, with no atom moved and the spins started along c. All the others leave it out. A small change in an actinide's spin doesn't show that the coupling matters little.", "The moments on neptunium and plutonium are the spins alone, without the orbital moment, which opposes the spin and is usually as large or larger. The real moments on neptunium and plutonium, and their order, may be quite different, or they may vanish."], "caution": "Some of these results are doubtful; see the notes after them.", "values": {"magnetic_order": "ferromagnetic", "kind_of_order_is_decided_in_this_method": true, "net_moment_μB_per_formula_unit": 19.0, "magnetisation_T": 1.12, "site_moments_μB": {"Np": 2.67, "Pu": 3.67, "O1": -0.03, "O2": -0.03}, "with_spin_orbit": {"sizes_of_spin_moments_μB": {"Np": 2.54, "Pu": 3.51}, "net_spin_moment_μB_per_formula_unit": 18.28}, "without_it_on_the_same_k_points": {"sizes_of_spin_moments_μB": {"Np": 2.67, "Pu": 3.67}, "net_spin_moment_μB_per_formula_unit": 19.0}, "list_of_orders": [{"order": "parallel spins", "energy_meV_per_magnetic_atom": 0}, {"order": "spins opposed in 4/9 of the Pu–Pu pairs at 3.83 Å and half of the Np–Pu pairs at 3.83 Å", "energy_meV_per_magnetic_atom": 2.6}, {"order": "Np opposed to Pu (spins opposed in none of the Pu–Pu pairs at 3.83 Å and all of the Np–Pu pairs at 3.83 Å)", "energy_meV_per_magnetic_atom": 5.6}]}, "structure": {"cell": {"a": 8.563, "c": 5.413}, "sites": [["Np", "2a", 0, 0, 0], ["Pu", "8h", 0.1992, 0.4001, 0], ["O", "4d", 0, 0.5, 0.25], ["O", "16i", 0.0993, 0.201, 0.2496]], "relaxed_in": "r²SCAN+U (U = 1 eV on Np and 1 eV on Pu)", "starting_structure": "a guess, made by putting other elements into another crystal's structure, and relaxing or resizing it with learned potentials"}, "ground_state": {"method": "r²SCAN+U", "program": "dft", "energy_above_hull_meV_per_atom": 0}, "notes_on_the_results": {"notes": ["By their coarse meshes of k-points, the list's energies can be several meV off.", "This is the lowest state found from 12 collinear starts. The list's distances and energies, per Np or Pu atom, are from rougher runs with fewer k-points, on the structure relaxed from parallel spins. With the two compared states relaxed and with the full k-points, the best other state lies 2.6 meV per Np or Pu atom higher. The list leaves out further states, from +6.0 up.", "An order of the f orbitals shifts atoms by up to 0.02 Å, which is averaged out in the structure that is given. Before that averaging, Np has 8 O (4 at 2.33 and 4 at 2.37 Å); Pu has 8 O (7 at 2.34 and 1 at 2.38 Å).", "The electrons with a U may settle in several states, and this is the lowest that a search found in this cell. The orbitals with a U have less symmetry than the starting structure, and the atoms were free to follow."]}}